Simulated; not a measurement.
{"formula": "CeAgI6", "space_group": "P-1", "property": "orbital make-up of the electronic states", "method": {"name": "r²SCAN+rVV10, with Löwdin's projections of the states", "program": "our DFT code", "known_error": "In our tests on 61 crystals, our DFT code and VASP agreed within 0.05 eV on a centre and 1 point on a share nine times in ten, but another choice of orbitals often changes a share by 10 to 60% of itself, and typically moves a centre by 0.1 eV, or by 0.3 for an early metal's d and 0.7 for a metal's p."}, "notes": ["Our DFT code projects the states on free atoms' orbitals, made orthogonal by Löwdin's method, and our own script averages over energy, so counts and shares are approximate.", "A shell's centre is the mean energy of the middle 80% of its filled states, over all its element's atoms, and its marks are the means around their 10% and 90% points. Its count includes its share of the bonds, so a formally empty shell has one too.", "Energies are from the Fermi level, and states are counted down to −12 eV, or −17 for Ce 5d and I 5p. A shell may have gaps between its marks, so its centre is a mean and needn't be a level. Weight in a distant band can pull a mark far out, and the centre too.", "Densities of states are of both spins, and are converged to about 5%, except beside narrow peaks and in dips. Those at the Fermi level are averaged over about 0.1 eV, so beside a steep edge they take in its tail.", "The rest of the states lies in shells that aren't named, such as most elements' outer s, or in no orbital, as between the atoms. Most metals' empty p shells aren't projected on, so their neighbours' counts and shares take in part of that weight.", "The d shell of Ce is wide enough to take in part of the neighbours' states, so its weight in the filled states and at the Fermi level can be too high.", "These states are calculated without spin–orbit coupling, which would split Ce 4f and I 5p.", "The remaining notes are on the crystal's structure and ground state.", "r²SCAN leaves the 4f electron of trivalent Ce at the Fermi level, which can make an insulator a metal. A partly filled 4f shell has several states in r²SCAN, and a calculation can end in one that is up to 0.1 eV per atom above the lowest.", "Without a U, r²SCAN+rVV10 can turn an insulating oxide or halide with moments into a metal.", "r²SCAN+rVV10 can give a metal moments that are too large, or that the real one lacks, and can choose the wrong order."], "caution": "The crystal's structure or ground state is in some doubt; see the notes after the results.", "structure": {"cell": {"a": 7.181, "b": 7.184, "c": 7.213, "alpha": 62.05, "beta": 87.21, "gamma": 80.16}, "sites": [["Ag", "1a", 0, 0, 0], ["Ce", "1d", 0.5, 0, 0], ["I", "2i", 0.2076, 0.0253, 0.3082], ["I", "2i", 0.2462, 0.3385, 0.65], ["I", "2i", 0.2843, 0.6749, 0.9845]], "relaxed_in": "r²SCAN+rVV10", "starting_structure": "a calculated one from the Alexandria database"}, "values": {"filled_shells": {"Ag 4d": {"electrons_per_atom": 9.8, "centre_eV": -3.85, "lower_mark_eV": -4.5, "upper_mark_eV": -2.2}, "Ce 5d": {"electrons_per_atom": 2.2, "centre_eV": null, "lower_mark_eV": null, "upper_mark_eV": -1.2}, "Ce 4f": {"electrons_per_atom": 1.1, "centre_eV": -0.91, "lower_mark_eV": -1.8, "upper_mark_eV": -0.4}, "I 5p": {"electrons_per_atom": 5.2, "centre_eV": -1.72, "lower_mark_eV": -3.4, "upper_mark_eV": -0.6}}, "states_at_the_fermi_level_per_eV_per_atom": 0.24, "mean_states_per_eV_per_atom_in_ranges_from_the_fermi_level": {"−1.5 to 0 eV": 1.36, "−0.3 to 0 eV": 0.37, "0 to 0.3 eV": 0.4, "0 to 1.5 eV": 1.25}, "shares_at_the_fermi_level_percent": {"I 5p": 74, "Ag 4d": 13, "Ce 4f": 11, "Ce 5d": 1, "the rest": 1}, "states_at_the_fermi_level_per_eV_per_atom_of_its_element": {"Ag 4d": 0.25, "Ce 5d": 0.019, "Ce 4f": 0.22, "I 5p": 0.24}}, "ground_state": {"method": "r²SCAN+rVV10", "program": "our DFT code", "energy_above_hull_meV_per_atom": 79, "magnetic_order": "antiferromagnetic"}, "notes_on_the_results": {"notes": ["Part of Ce 5d lies far down, among the s bands, which pull its lower mark down to −11.0 eV, and can pull its centre too, which comes out at −3.09 eV, so neither is given as a value.", "Within 1.5 eV of the Fermi level the density of states, per eV and atom and averaged over about 0.1 eV, is highest (4.33) at +0.80 eV. It stays above half of that from +0.68 to +1.03 eV. Within 1.5 eV of the Fermi level it is lowest (0.000) at the upper end of that range.", "The remaining notes are on the crystal's structure and ground state.", "The crystal's relaxation began in space group C2/m with 8 atoms in the primitive cell, and didn't keep that symmetry.", "Against the structure on which the magnetic orders were first compared, the lowest one's relaxation strains the crystal by up to 7.2% and shifts atoms by up to 0.33 Å.", "Spin–orbit coupling takes the ground state's density of states at the Fermi level from 0.24 to 0.34 per eV per atom."]}, "run_times": {"this_property": ["Our DFT code, r²SCAN+rVV10 single point with density of states (16 atoms, 80 k-points, 490-point k-mesh for the density of states, spin-polarised): 17 min on 32 vCPUs (Intel Xeon)."]}}